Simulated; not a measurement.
{"formula": "Ba2AuInO4", "space_group": "P4/mmm", "property": "Seebeck coefficient against doping and temperature", "of": {"carriers": "holes"}, "method": {"name": "Boltzmann equation at a constant relaxation time, on HSE06's bands with spin–orbit coupling", "program": "The DFT code and BoltzTraP2 26.3.1", "known_error": "In our only tests with gaps over 1 eV in r²SCAN, on three oxides and TiCoSb, whose gaps reach 2.2 eV, it fell short of all 14 measured coefficients, typically by a third. Our tests had bands that were fitted to HSE06's levels at fewer k-points. Our checks add no k-points between the lines that a note describes, so a value can occasionally be off by several times what they show, above all where many bands cross near an edge, as in a supercell."}, "notes": ["Each mass is that of one parabolic band with as many holes and the same conductivity or Seebeck coefficient.", "While one sign of carrier conducts, the coefficient depends on how the relaxation time changes with energy, and not on its length. The second set of values has scattering in proportion to the density of states, which in doped crystals missed measurements by more, nearly always falling short, and sometimes had the wrong sign.", "Doping only moves the Fermi level in the static crystal's bands, which is crude at 10²¹ per cm³. Phonon drag and polarons are left out, and whether the crystal can be so doped or so heated isn't calculated.", "The remaining notes are on the crystal's structure and ground state.", "The gap of an oxide of Zn, Cd, In or tetravalent Sn in r²SCAN is often half the real one."], "caution": "Some of these results are doubtful; see the notes after them.", "values": {"net_doping_per_cm3": [1e+18, 1e+19, 1e+20, 1e+21], "seebeck_coefficient_microvolt_per_K": {"300 K": [518, 320, 124, 41], "600 K": [594, 396, 204, 94], "900 K": [682, 484, 292, 148]}, "seebeck_coefficient_with_scattering_by_density_of_states_microvolt_per_K": {"300 K": [509, 310, 112, -87], "600 K": [561, 362, 163, -26], "900 K": [616, 417, 220, 32]}, "seebeck_coefficient_by_axis_microvolt_per_K": {"a": {"300 K": [518, 319, 124, 34], "600 K": [591, 393, 200, 82], "900 K": [673, 475, 283, 136]}, "c": {"300 K": [713, 514, 319, 171], "600 K": [912, 712, 504, 270], "900 K": [905, 706, 504, 290]}}, "conductivity_over_relaxation_time_1e18_per_ohm_m_s": {"300 K": [0.039, 0.39, 3.7, 14], "600 K": [0.029, 0.29, 2.7, 13], "900 K": [0.018, 0.18, 1.7, 11]}, "conductivity_over_relaxation_time_by_axis_1e18_per_ohm_m_s": {"a": {"300 K": [0.058, 0.58, 5.5, 20], "600 K": [0.044, 0.43, 4.0, 18], "900 K": [0.026, 0.25, 2.4, 15]}, "c": {"300 K": [0.00011, 0.0012, 0.02, 2.4], "600 K": [0.00087, 0.0089, 0.11, 2.4], "900 K": [0.0019, 0.019, 0.2, 2.5]}}, "fermi_level_below_the_valence_band_top_eV": {"300 K": [-0.1, -0.04, 0.04, 0.22], "600 K": [-0.26, -0.14, -0.01, 0.17], "900 K": [-0.46, -0.28, -0.09, 0.11]}, "conductivity_mass_in_electron_masses": {"300 K": [0.72, 0.73, 0.76, 2.0], "600 K": [0.96, 0.96, 1.0, 2.2], "900 K": [1.6, 1.6, 1.7, 2.7]}, "seebeck_mass_in_electron_masses": {"300 K": [1.2, 1.2, 1.0, 1.4], "600 K": [1.1, 1.1, 1.1, 1.7], "900 K": [1.4, 1.4, 1.5, 2.0]}, "highest_power_factor_over_relaxation_time_1e10_W_per_m_K2_s": {"300 K": 6.3, "600 K": 12, "900 K": 23}, "doping_at_that_power_factor_per_cm3": {"300 K": 6e+19, "600 K": 2e+20, "900 K": 1e+21}, "seebeck_coefficient_at_that_power_factor_microvolt_per_K": {"300 K": 172, "600 K": 170, "900 K": 148}, "gap_of_these_bands_eV": 2.74}, "structure": {"cell": {"a": 4.158, "c": 8.535}, "sites": [["Ba", "2g", 0, 0, 0.2753], ["Au", "1c", 0.5, 0.5, 0], ["In", "1d", 0.5, 0.5, 0.5], ["O", "2e", 0, 0.5, 0.5], ["O", "2h", 0.5, 0.5, 0.2343]], "relaxed_in": "r²SCAN", "starting_structure": "a calculated one, made by putting other elements into a structure from the Materials Project or the Crystallography Open Database and relaxing it with the learned potential PET-OMat"}, "ground_state": {"method": "r²SCAN", "program": "dft", "energy_above_hull_meV_per_atom": 0, "magnetic_order": "none"}, "notes_on_the_results": {"notes": ["HSE06's levels were calculated at every k-point. A rough fit to them, from r²SCAN's bands, served only to choose the first of those k-points.", "The bands have a gap of 2.74 eV, against a gap of 2.07 eV in r²SCAN with spin–orbit coupling.", "Within 0.3 eV of their top, the valence bands have maxima at M (one valley), at M (one valley, 0.20 eV lower) and at Z (one valley, 0.23 eV lower). Valleys with a barrier of under 15 meV between them count as one. Where two bands cross, the interpolation can make the crossing look like a valley.", "The sums count the calculated bands' states within 1.2 eV of the band edges, with BoltzTraP2's limit on the Fermi function's argument (fd._FD_XMAX) set to 60. For the second set, our script finds the mean squared velocity at each energy in bins of 0.005 meV, on up to eight randomly shifted k-meshes.", "BoltzTraP2 interpolated the bands from 490 k-points that symmetry leaves distinct, and misses further points near the edges by about 1 meV. The crystal's lattice planes lie up to 8.5 Å apart, so each k-point near a band edge was put on a line of 12 across the zone, at right angles to those planes. As a check, the sums were repeated with lines of half as many, and with a Fourier series that is smoother from one line to the next, each time with other random shifts. That changes the given tables of Seebeck coefficients and conductivities by 2% or less, with a coefficient's size taken as at least 86 μV/K and at most 500.", "The values without an axis are for grains of all orientations side by side. It can conduct under 5% as well along c as it does at best, so the coefficient there is of little use.", "The highest power factor is sought among the dopings of 10¹⁷ to 10²¹ per cm³ that give the coefficient the carriers' own sign, and leave the Fermi level within 0.5 eV of the gap. At 900 K it is still rising at one of those limits."]}, "run_times": {"this_property": ["r²SCAN+SOC single point with band energies, 3 runs (8 atoms, 64 k-points): from 11 s (bands at 40 k-points) to 20 s (bands at 114 k-points) on 16 vCPUs (AMD EPYC), summing to 51 s.", "r²SCAN+SOC single point with band energies, 3 runs (8 atoms, 64 k-points): from 12 s (bands at 6 k-points) to 21 s (bands at 10 k-points) on 4 vCPUs (AMD EPYC), summing to 49 s.", "Gaussian-process model of a hybrid's correction to the bands, 5 runs: 1 to 2 s each on 4 vCPUs (AMD EPYC), summing to 8 s.", "HSE06+SOC single point with band energies, 4 runs (8 atoms, 36 k-points, light settings): from 34 s to 37 s (both of those: bands at 18 k-points) on 16 vCPUs (AMD EPYC), summing to 2.4 min.", "HSE06+SOC single point with band energies, 6 runs (8 atoms, 36 k-points, light settings): from 38 s (bands at 12 k-points) to 7.7 min (bands at 119 k-points) on 16 vCPUs (Intel Xeon), summing to 26 min.", "BoltzTraP2, band interpolation and Boltzmann transport, 3 runs (8 atoms, 7 bands): from 25 s to 33 s (both of those: 490 irreducible k-points) on 4 vCPUs (AMD EPYC), summing to 88 s.", "BoltzTraP2, band interpolation and search for valleys (8 atoms, 7 bands, 251 irreducible k-points): 6 s on 4 vCPUs (AMD EPYC).", "Together these used 7.9 vCPU-hours."]}}